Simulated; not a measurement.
{"formula": "K5CuSb2", "space_group": "R-3m", "property": "refractive index and optical absorption", "method": {"name": "r²SCAN+rVV10 by independent particles, moved to HSE06's gap, without excitons, local fields, phonons or spin–orbit coupling", "program": "dft", "known_error": "In our tests on 54 crystals with direct gaps over 1.2 eV, it missed the refractive index measured below the gap by 3% on average, while Abbe numbers were about a quarter too high, and absorption near the edge was often only half the measured."}, "notes": ["If p, d or f levels of Sb form a band edge, spin–orbit coupling mixes them, which can brighten a weak or forbidden transition, though not one that parity forbids, and can shrink the spread between polarisations.", "The onsets share the error of HSE06's gap. In our tests on 80 compounds of Cu or Ag, HSE06 missed the measured gap by 0.35 eV on average, and was usually too narrow.", "The remaining notes are on the crystal's structure and ground state.", "The gap in r²SCAN+rVV10 is typically 20 to 30% too narrow, by our tests.", "With spin–orbit coupling a gap in r²SCAN+rVV10 is usually too narrow, so it needn't be nearer the real one than the gap without."], "caution": "Some of these results are doubtful; see the notes after them.", "structure": {"cell": {"a": 5.892, "c": 27.878}, "sites": [["K", "3a", 0, 0, 0], ["K", "6c", 0, 0, 0.1364], ["K", "6c", 0, 0, 0.2834], ["Cu", "3b", 0, 0, 0.5], ["Sb", "6c", 0, 0, 0.4114]], "relaxed_in": "r²SCAN+rVV10", "starting_structure": "a calculated one from the Materials Project"}, "values": {"refractive_index_at_long_wavelengths": 2.51, "electronic_permittivity": 6.32, "refractive_index_at_589_nm": 3.28, "refractive_index_at_589_nm_by_polarisation": {"across c": 2.82, "along c": 4.05}, "birefringence_at_long_wavelengths": 0.449, "birefringence_at_589_nm": 1.227, "abbe_number": null, "onset_of_direct_absorption_at_1_per_μm_eV": 2.0, "onset_above_band_gap_eV": 0.5, "onset_of_direct_absorption_at_10_per_μm_eV": 2.29, "direct_absorption_at_589_nm_per_μm": 1.5, "efficiency_of_an_ideal_solar_cell_0.5_μm_thick_by_direct_absorption_percent": 17.6}, "ground_state": {"method": "r²SCAN+rVV10", "program": "dft", "energy_above_hull_meV_per_atom": 4, "magnetic_order": "none"}, "notes_on_the_results": {"notes": ["Every transition is moved up by 0.19 eV, which makes the least direct gap 1.66 eV, as in HSE06. The band gap in HSE06 is 1.50 eV, and without phonons nothing is absorbed between the two.", "The transition across r²SCAN+rVV10's least direct gap, at Γ, is forbidden or nearly so: its Kane energy 2|p|²/m is under 0.01 eV. The first transition at that point whose mean Kane energy is 1 eV or more lies 0.54 eV higher.", "Direct absorption that is under 1 per μm, but can still matter in a thick piece, begins at the least direct gap of 1.66 eV.", "Some polarisation reaches 1 per μm at 1.94 eV, and at 2.04 eV all of them do, a spread of 0.10 eV. By axis, it is first reached at 1.94 eV across c and 2.04 eV along c.", "Up to 9 eV, the mean ε₂, smoothed, has peaks of 9.9 at 3.1 eV and 10 at 4.0 eV.", "Light of 589 nm lies above the direct gap, so the index there is the real part of a complex one, which we haven't tested and which can change fast with the wavelength. The mean index rises by 0.2668 from 656 to 486 nm, for an Abbe number of 8.6, which doesn't count, since the crystal absorbs at or near those wavelengths.", "Sunlight (AM1.5G) offers 28.9 mA/cm² above the band gap of 1.50 eV, of which a film 500 nm thick on a mirror, with no reflection at its front, absorbs 16.1 by direct transitions. With only the radiative loss of a perfect absorber with that gap, a film's efficiency would be 17.6%.", "Spin–orbit coupling, which is left out, narrows the least direct gap by 0.15 eV, and may move the onsets by as much.", "The remaining notes are on the crystal's structure and ground state.", "An estimate puts this formula's other structure higher. It rests on a stored DFT result in the DFT code's r²SCAN, shifted by a fit to the scale of the DFT code's r²SCAN+rVV10. Only the shift depends on a structure that a learned potential relaxed."]}, "run_times": {"this_property": ["HSE06 single point with band energies (8 atoms, 64 k-points, bands at 2 k-points): 21 s on 16 vCPUs (AMD EPYC).", "r²SCAN+rVV10 single point with independent-particle optics, 2 runs (8 atoms, 64 k-points): 20 s (1 k-point for the optics, 14 empty bands) and 6.0 min (49 empty bands) on 4 vCPUs (AMD EPYC).", "Together these used 31 vCPU-minutes."]}}